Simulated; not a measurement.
{"formula": "RbPbMnBr5", "space_group": "C2/c", "property": "electric field gradients and quadrupole couplings", "method": {"name": "r²SCAN+U+rVV10 (U = 1.7 eV on Mn)", "program": "dft", "known_error": "In our tests on 74 crystals, none a known magnet or with a U, 83 quadrupole couplings lay typically 10% from the measured ones, but small ones can be far off, and in four salts with nearly degenerate d orbitals Fe's Mössbauer splittings were mostly 1.6 to 3 times too large."}, "notes": ["The gradients are for atoms at rest. Vzz is the tensor's principal value of largest size. A coupling is the size of eQVzz/h, for the isotope's tabulated quadrupole moment Q (Stone, IAEA, INDC(NDS)-0833, 2021). A site's number counts its element's sites in the structure's order.", "Spin–orbit coupling is left out, which can move the gradients at and beside Pb. In our tests it moved some heavy elements' by next to nothing, and Bi's in Bi₂Se₃ by over half.", "We haven't compared a gradient at Pb with measurement, so the known error doesn't cover it.", "The gradients are those of the magnetic state, whose order, uneven filling of the orbitals or slight distortion can give a site a gradient or an asymmetry that the structure's symmetry forbids. Where it makes a site's atoms differ, the largest is given. An NQR line leaves out the hyperfine field of that order, which would split it.", "The remaining notes are on the crystal's structure and ground state.", "In our tests on five chlorides and bromides, the gap in r²SCAN with a U was up to 1.5 eV too narrow.", "With spin–orbit coupling a gap in r²SCAN+U+rVV10 is usually too narrow, so it needn't be nearer the real one than the gap without.", "r²SCAN+U+rVV10 can choose the wrong magnetic order, or give one to a crystal that really has none."], "caution": "Some of these results are doubtful; see the notes after them.", "structure": {"cell": {"a": 9.514, "b": 13.003, "c": 10.328, "beta": 113.12}, "sites": [["Rb", "4e", 0, 0.3585, 0.25], ["Pb", "4a", 0, 0, 0], ["Mn", "4e", 0, 0.6847, 0.25], ["Br", "4e", 0, 0.1031, 0.25], ["Br", "8f", 0.1284, 0.2097, 0.625], ["Br", "8f", 0.1741, 0.4279, 0.9493]], "relaxed_in": "r²SCAN+U+rVV10 (U = 1.7 eV on Mn)", "starting_structure": "a calculated one from the Alexandria database"}, "values": {"sites": {"Rb": {"Vzz_1e21_V_per_m2": 3.95, "asymmetry": 0.22, "isotope": "87Rb", "quadrupole_coupling_size_MHz": 12.8, "highest_NQR_line_MHz": 6.43}, "Pb": {"Vzz_1e21_V_per_m2": -20.8, "asymmetry": 0.13}, "Mn": {"Vzz_1e21_V_per_m2": -1.63, "asymmetry": 0.77, "isotope": "55Mn", "quadrupole_coupling_size_MHz": 13.0, "highest_NQR_line_MHz": 3.57}, "Br1": {"Vzz_1e21_V_per_m2": 13.4, "asymmetry": 0.83, "Vzz_axis": "along c", "isotope": "79Br", "quadrupole_coupling_size_MHz": 100, "highest_NQR_line_MHz": 55.5}, "Br2": {"Vzz_1e21_V_per_m2": 15.4, "asymmetry": 0.62, "Vzz_axis": "at 20° to its shortest bond (to Mn)", "isotope": "79Br", "quadrupole_coupling_size_MHz": 115, "highest_NQR_line_MHz": 61.1}, "Br3": {"Vzz_1e21_V_per_m2": 15.7, "asymmetry": 0.47, "Vzz_axis": "at 18° to its shortest bond (to Mn)", "isotope": "79Br", "quadrupole_coupling_size_MHz": 117, "highest_NQR_line_MHz": 60.8}}}, "ground_state": {"method": "r²SCAN+U+rVV10", "program": "dft", "energy_above_hull_meV_per_atom": 74, "magnetic_order": "antiferromagnetic"}, "notes_on_the_results": {"notes": ["By Löwdin's projections, Br1's p orbital along the axis of Vzz holds 1.70 electrons, and the two across it 1.89 each on average; Br2's p orbital along the axis of Vzz holds 1.77 electrons, and the two across it 1.91 each on average; Br3's p orbital along the axis of Vzz holds 1.76 electrons, and the two across it 1.91 each on average. These counts move charge from anions to cations, so they compare only between sites with like neighbours, and to about 0.03 electron. In our tests an imbalance of under 0.2 electron followed the gradient poorly.", "Where the asymmetry is near 1, Vzz's sign and axis say little."]}, "run_times": {"this_property": ["r²SCAN+U+rVV10 single point with electric field gradients (16 atoms, 84 k-points, spin-polarised): 76 s on 16 vCPUs (Intel Xeon).", "r²SCAN+U+rVV10 single point (16 atoms, 84 k-points, spin-polarised): 79 s on 16 vCPUs (Intel Xeon).", "Together these used 41 vCPU-minutes."]}}